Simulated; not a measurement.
{"formula": "CaMg6Zn2", "space_group": "P4/mmm", "property": "optical response and colour of a metal", "method": {"name": "r²SCAN", "program": "dft", "known_error": "In our tests on 21 metals, its reflectance near 633 nm missed the measured one by 4 percentage points in the median, but by 19 to 28 in copper, TiN and AuAl₂, and in an earlier test by 38 in VN."}, "notes": ["The spectrum is that of independent particles, without local fields or spin–orbit coupling. The free electrons' damping isn't calculated, but taken as 0.1 eV. The transitions between bands are smeared by 0.1 eV, and their lifetimes, which would smooth peaks and dips, are left out.", "A reflectance is a flat surface's at normal incidence, and the colour is that of its mirror reflection in daylight. They and ε are means over polarisations. The film is free-standing and has that mean ε, and the sunlight is AM1.5G. The sphere is far smaller than the wavelength, and a value for a range is a mean over photon energy.", "The lowest plasmon is taken as the first energy at which ε₁ rises through zero with an ε₂ under 2, or under 5 if that zero is sharp. The strongest peak of energy loss can lie far higher. Over 8 eV ε₁ often grazes zero, so the plasmon can be many eV wide, and another zero could have counted. Its energy hasn't been tested against measurement."], "structure": {"cell": {"a": 4.404, "c": 10.43}, "sites": [["Ca", "1a", 0, 0, 0], ["Mg", "1b", 0, 0, 0.5], ["Mg", "1d", 0.5, 0.5, 0.5], ["Mg", "4i", 0, 0.5, 0.2794], ["Zn", "2h", 0.5, 0.5, 0.1173]], "relaxed_in": "r²SCAN", "starting_structure": "a calculated one from the Alexandria database"}, "values": {"unscreened_plasma_energy_of_free_electrons_eV": 6.85, "least_unscreened_plasma_energy_over_polarisations_eV": 6.67, "polarisation_of_plasmon_and_onset": "none, as they are those of the mean ε", "lowest_plasmon_eV": 11.1, "interband_onset_eV": null, "reflectance_percent": {"450 nm": 84, "550 nm": 83, "633 nm": 80, "650 nm": 80}, "permittivity_at_633_nm": {"ε1": -23, "ε2": 16}, "interband_ε2": {"0.5 eV": 73, "0.75 eV": 50, "1 eV": 35, "1.25 eV": 27, "1.5 eV": 25, "2 eV": 15, "3 eV": 3.4, "5 eV": 1.5}, "plasmonic_quality_−ε1/ε2_at_633_nm": 1.5, "colour_CIELAB": {"L*": 93, "a*": -1, "b*": -1, "C*": 2}, "sunlight_absorbed_by_an_opaque_piece_percent": 16, "daylight_through_a_10_nm_film_percent": 23, "width_of_hyperbolic_range_eV": 0.0, "absorption_of_a_small_sphere_in_water_um2_per_um3": {"400 to 700 nm": 8.5, "700 to 1350 nm": 2.4}, "mean_interband_ε2_from_800_to_2500_nm": 40}, "ground_state": {"method": "r²SCAN", "program": "dft", "energy_above_hull_meV_per_atom": 14, "magnetic_order": "none"}, "notes_on_the_results": {"notes": ["The free electrons' plasma energy is 6.85 eV (6.9 across c and 6.7 along c). With the transitions between bands, the lowest plasmon lies at 11.10 eV, where the mean ε₁ rises through zero and ε₂, with the free electrons' part, is 0.16.", "The mean ε₂ of the transitions between bands is already over 1 at 0.3 eV, the lowest energy that is looked at, so no onset is given. A clear window, in which it stays under 1 just above the plasmon, is looked for only where the plasmon lies under 5 eV.", "At 633 nm, depending on the polarisation, it reflects 78% across c and 86% along c, a contrast of 8 points.", "The absorption of a small sphere of it in water has no strong, clear peak between 0.5 and 5 eV, but rises to 324 μm² per μm³ by 5 eV. The sphere's plasmon needs ε₁ near −3.5 and a small ε₂."]}, "run_times": {"this_property": ["r²SCAN single point with independent-particle optics (9 atoms, 294 k-points, 63 empty bands): 14 min on 4 vCPUs (AMD EPYC)."]}}